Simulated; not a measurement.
{"film": "amorphous In–Ga–Zn oxide (In:Ga:Zn = 4:1:1)", "defect": "two H in an oxygen vacancy", "method": "Plane-wave PAW DFT in VASP 6.6.1, with the potentials In_d, Ga_d_GW, Zn, O and H, at 450 eV, in a periodic amorphous cell of about 72 metal atoms, made self-consistent at the one k-point (¼, ¼, ¼). Each run begins with a rough one in PBEsol, which in a charged cell gives a BRMIX warning, as it starts from neutral atoms. Every run is a single point at a structure that r²SCAN relaxed in our DFT code, in a cell that a learned potential had quenched. A defect's structure is a minimum from a search about one site. It needn't be the lowest there, nor its charge the stable one. The cell has one defect for about 100 O, and a uniform background cancels any charge. Its O are matched to the perfect film's by the least movement, which also names any vacant site, and a distance from the defect is from the nearest of that site and its H. r²SCAN and LAK are meta-GGAs, and HSE06 is a screened hybrid. A quadrupole coupling, as NMR sees it, is C_Q = eQV_zz/h, where V_zz is the largest principal value in size of the electric field gradient at the nucleus, with the atoms at rest and no spin. η is that tensor's asymmetry, from 0 to 1, and near 1 the sign of C_Q means little. Q is 2.85783 for ²H, −25.58 for ¹⁷O, 772 for ¹¹⁵In, 107 for ⁷¹Ga and 122 for ⁶⁷Zn, in mb (Pyykkö, Mol. Phys. 116, 1328, 2018), the last good to 8%. The cores are frozen, so their polarisation is left out. The atoms described are any H, any hydroxyl's O, the nearest metal to any H on metal and, where electrons are trapped, the nearby metal or pair of metals whose spheres gain most s electrons in r²SCAN. Beside an H, those must also match the metals that hold the electrons in our DFT code. If that leaves no O or no metal, the most changed one is added, which is that within 4 Å whose 1s level the defect moves most, up or down. In, Ga and Zn count as bonded to O within 2.65, 2.35 and 2.5 Å, and to H within 2.45, 2.2 and 2.25, and H to O within 1.3.", "film's_making": "The film is modelled by 7 cubic, periodic and stoichiometric cells of 174 atoms, with no surface and no hydrogen of their own. A learned potential cooled each from a melt, at 10 K/ps from 1,900 to 700 K, at no pressure. 1 more of this film's cells was dropped for beginning to crystallise. r²SCAN relaxed the cells to zero pressure, though a cube keeps a shear stress of about 1 GPa, and aged them: it put a vacancy (neutral, and +2) or a proton at each O, or a hydride beside each metal atom, relaxed, undid that and relaxed again, and kept any form that was over 0.04 eV lower with no O–O or metal–metal bond. A wider search can still find lower ones. A sputtered or ALD film isn't made so, and its structure may differ.", "known_errors": "Against PySCF's r²SCAN with all electrons in 11 small molecules, the gradients at In, Ga and Zn were on average 10 to 12% too small with the usual potentials, and 2 to 4% with semicore ones, which free the next s and p shells. With either they were about 4% too small at O, and 3% too large at H. In four cells of amorphous InGaZnO₄, semicore potentials raised In's by 10%, Ga's by 9% and Zn's by 4%. No value here is corrected for that. In five defects' cells with the usual potentials, a cutoff of 600 eV or four k-points moved an element's in r²SCAN by under 1% on average. No larger cell was tried, and no second code has repeated a film.", "lab_check": "Against seven measured couplings of Zn, Ga and O in crystalline oxides and hydroxides, r²SCAN's median miss was 20%, which misses our bar of 15%, LAK's 20% and HSE06's 18%. r²SCAN's were 20 to 26% too small at three Ga, 43% at the one Zn, and up to 17% too large at three O. With semicore potentials, which we tried afterwards, its median miss was 18%. We found none at In or H, or in a film.", "series": "Quadrupole couplings: pairs of H in oxygen vacancies in amorphous In–Ga–Zn oxide (In:Ga:Zn = 4:1:1)", "cell": {"name": "cell 2, site 171", "atoms_with_no_defect": "In48 Ga12 Zn12 O102", "side_Å": 13.23, "film's_density_g/cm³": 6.37}, "charge": "+2", "hydrogen_is": "one H on metal and a hydroxyl", "metals_about_the_vacant_site_in_the_perfect_film": "In3Ga", "atoms_within_4_Å_of_the_defect_or_described_below,_by_their_numbers_in_this_cell,_xyz_in_Å": "the vacant site: 0.27 0.24 -0.17; H 173: 0.00 0.00 0.00; H 174: 1.57 -2.87 0.50; O 129: 2.05 -2.02 0.37; O 94: 0.33 -4.23 0.61; In 47: -1.57 -0.89 -0.96; In 19: 1.13 -0.60 1.71; In 11: -0.86 1.94 0.64; Ga 49: 2.20 1.53 -0.70; O 133: 3.25 -4.45 1.35; O 82: 0.75 2.65 -0.45; Ga 58: 0.01 -3.92 -1.19; In 17: 2.03 -1.69 -1.79; O 150: -2.55 0.61 0.36; O 91: 0.47 1.36 2.23; O 93: -0.02 -2.15 -1.61; Zn 60: 2.52 -3.29 3.00; O 161: 2.77 0.70 0.87; O 87: 2.32 0.31 -2.06; In 29: -0.84 -3.28 2.09; In 28: 1.90 -5.78 0.45; In 9: 4.48 -3.60 -0.12; O 112: 1.50 -4.93 -1.85; O 117: -0.42 -1.40 2.78; O 159: -2.06 0.73 -2.33; O 164: 2.82 -1.26 2.96; O 155: -2.12 -2.37 0.58; O 141: 3.75 -2.91 -1.98; O 105: 0.73 -3.90 3.70; Zn 65: 4.28 -0.49 1.48; O 110: 5.26 -1.84 0.47; O 172: -2.14 3.25 -0.54; In 14: 2.40 2.20 2.43; Ga 59: -1.05 1.31 -3.73; In 1: -3.44 -0.37 1.96", "nuclei": [{"nucleus": "²H of atom 173", "is": "an H on metal", "neighbours_(and_how_many_O_each_metal_has)": "In at 2.05 Å (5 O), In at 2.14 Å (5 O), In at 2.22 Å (5 O); nearest O at 2.65 and 2.65 Å", "C_Q_MHz": {"r²SCAN": 0.023, "LAK": 0.025, "HSE06": 0.024}, "η": {"r²SCAN": 0.76, "LAK": 0.77, "HSE06": 0.75}}, {"nucleus": "²H of atom 174", "is": "a hydroxyl's H", "neighbours_(and_how_many_O_each_metal_has)": "nearest O at 0.982 and 1.84 Å; its O has In at 2.16 Å (5 O), In at 2.18 Å (5 O)", "C_Q_MHz": {"r²SCAN": 0.238, "LAK": 0.237, "HSE06": 0.239}, "η": {"r²SCAN": 0.1, "LAK": 0.1, "HSE06": 0.1}}, {"nucleus": "¹⁷O of atom 129", "is": "a hydroxyl's O", "neighbours_(and_how_many_O_each_metal_has)": "In at 2.16 Å (5 O), In at 2.18 Å (5 O); H at 0.982 Å", "from_the_defect_Å": 0.98, "in_the_perfect_film": "Zn at 2.06 Å (4 O), In at 2.11 Å (5 O), In at 2.31 Å (6 O), In at 2.33 Å (5 O)", "moved_from_there_Å": 0.75, "in_the_perfect_film_in_r²SCAN": {"C_Q_MHz": 2.46, "η": 0.24}, "C_Q_MHz": {"r²SCAN": 5.63, "LAK": 5.62, "HSE06": 5.73}, "η": {"r²SCAN": 0.84, "LAK": 0.97, "HSE06": 0.81}}, {"nucleus": "¹¹⁵In of atom 47", "is": "the nearest metal to an H on metal", "neighbours": "O at 2.10, 2.14, 2.18, 2.21 and 2.23 Å; H at 2.05 Å; nearest metal In at 3.21 Å", "from_the_defect_Å": 2.05, "in_the_perfect_film": "O at 2.10, 2.17, 2.19, 2.20, 2.23 and 2.26 Å; nearest metal In at 3.28 Å", "moved_from_there_Å": 0.12, "in_the_perfect_film_in_r²SCAN": {"C_Q_MHz": 138, "η": 0.65}, "C_Q_MHz": {"r²SCAN": -111, "LAK": -110, "HSE06": -117}, "η": {"r²SCAN": 0.79, "LAK": 0.8, "HSE06": 0.76}}], "other_atoms_within_4_Å": {"columns": "the atom (and its neighbours), its distance from the defect in Å, C_Q in MHz in the perfect film in r²SCAN, the same here in r²SCAN, LAK and HSE06, and η here in r²SCAN", "rows": ["O 94 (In2Ga) 1.84 4.50 3.93 3.60 4.19 0.63", "In 19 (5 O and 1 H, was 6 O) 2.14 222 201 200 213 0.63", "In 11 (5 O and 1 H, was 6 O) 2.19 118 -136 -134 -141 0.95", "Ga 49 (4 O, was 5 O) 2.38 -12.1 13.1 13.1 13.5 0.90", "O 133 (In3Zn) 2.46 3.18 3.46 3.27 3.60 0.45", "O 82 (In2Ga, was In2GaZn) 2.47 3.14 4.83 4.51 5.06 0.29", "Ga 58 (4 O) 2.53 18.6 18.3 18.3 18.9 0.34", "In 17 (5 O) 2.61 82 64 65 69 0.52", "O 150 (In4) 2.64 -1.90 -2.16 -2.03 -2.30 0.58", "O 91 (In4) 2.65 -2.61 2.95 2.77 3.09 0.69", "O 93 (In2Ga) 2.68 5.38 5.31 4.98 5.50 0.59", "Zn 60 (4 O) 2.71 -15.7 15.6 15.8 15.8 0.65", "O 161 (In2GaZn) 2.74 2.77 -2.89 -2.72 -2.94 0.34", "O 87 (In2Ga) 2.79 4.46 4.98 4.50 5.27 0.19", "In 29 (5 O) 2.92 -176 -141 -140 -148 0.74", "In 28 (6 O) 2.93 213 219 218 230 0.81", "In 9 (5 O) 3.06 109 156 156 164 0.46", "O 112 (In3Ga) 3.12 -1.97 -1.81 -1.76 -1.83 0.61", "O 117 (In3) 3.14 5.63 5.45 5.02 5.78 0.39", "O 159 (In2Ga) 3.19 4.64 4.99 4.67 5.24 0.42", "O 164 (InGaZn2, was InGaZn) 3.20 4.69 -2.25 -2.09 -2.35 0.17", "O 155 (In3, was In4) 3.24 3.14 3.68 3.44 3.88 0.27", "O 141 (In3, was In4) 3.30 -1.57 3.10 2.80 3.32 0.34", "O 105 (In3Zn) 3.47 2.75 2.91 2.79 3.02 0.62", "Zn 65 (4 O) 3.74 46.8 21.4 22.0 21.8 0.79", "O 110 (In2Zn, was In3Zn) 3.83 1.50 4.02 3.64 4.27 0.46", "O 172 (In3Zn) 3.87 1.80 1.50 1.41 1.54 0.64", "In 14 (5 O) 3.89 -81 -111 -110 -119 0.35", "Ga 59 (4 O) 3.94 14.4 12.9 12.9 13.4 0.73", "In 1 (5 O, was 6 O) 3.98 314 236 236 248 0.99"]}, "run_times": ["r²SCAN ground state, with core levels and field gradients, in VASP, 2 runs (174 to 175 atoms): 720 to 924 s each on 16 vCPUs (AMD EPYC).", "LAK ground state, with core levels and field gradients, in VASP (175 atoms): 714 s on 16 vCPUs (Intel Xeon).", "HSE06 ground state, with core levels and field gradients, in VASP (175 atoms): 3,026 s on 16 vCPUs (Intel Xeon)."]}